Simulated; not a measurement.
{"formula": "PbMnF6", "space_group": "Fm-3m", "property": "refractive index and optical absorption", "method": {"name": "r²SCAN+U by independent particles, moved to HSE06's gap, without excitons, local fields, phonons or spin–orbit coupling", "program": "dft", "known_error": "We have no test on magnets, and in our tests on 54 other crystals with direct gaps over 1.2 eV, it missed the refractive index measured below the gap by 3% on average."}, "notes": ["Spin–orbit coupling, which is left out, narrows the band gap by an estimated 0.13 eV, and may move the onsets by as much.", "The onsets share the error of HSE06's gap. In our tests on 44 magnetic insulators of 3d metals, HSE06 missed the measured gap, mostly an edge of absorption, by 0.7 eV on average, and was usually too wide.", "The remaining notes are on the crystal's structure and ground state.", "In our tests on five chlorides and bromides, the gap in r²SCAN with a U was up to 1.5 eV too narrow. We have tested no fluoride, whose gap may be several eV too narrow.", "With spin–orbit coupling a gap in r²SCAN+U is usually too narrow, so it needn't be nearer the real one than the gap without.", "r²SCAN+U can choose the wrong magnetic order, or give one to a crystal that really has none."], "caution": "Some of these results are doubtful; see the notes after them.", "values": {"refractive_index_at_long_wavelengths": 1.69, "electronic_permittivity": 2.86, "refractive_index_at_589_nm": 1.76, "abbe_number": 13, "onset_of_direct_absorption_at_1_per_μm_eV": 3.88, "onset_above_band_gap_eV": 0.0, "onset_of_direct_absorption_at_10_per_μm_eV": 3.97, "direct_absorption_at_589_nm_per_μm": 0, "efficiency_of_an_ideal_solar_cell_0.5_μm_thick_by_direct_absorption_percent": 0.1}, "structure": {"cell": {"a": 8.467}, "sites": [["Pb", "4a", 0, 0, 0], ["Mn", "4b", 0.5, 0.5, 0.5], ["F", "24e", 0.2857, 0, 0]], "relaxed_in": "r²SCAN+U (U = 1.7 eV on Mn)", "starting_structure": "a calculated one, made by putting other elements into a structure from the Materials Project or the Crystallography Open Database and relaxing it with the learned potential PET-OMat"}, "ground_state": {"method": "r²SCAN+U", "program": "dft", "energy_above_hull_meV_per_atom": 43, "magnetic_order": "antiferromagnetic"}, "notes_on_the_results": {"notes": ["Every transition is moved up by 0.90 eV, which makes the least direct gap 3.88 eV, as in HSE06. That is also its band gap.", "The transition across r²SCAN+U's least direct gap is allowed: its Kane energy 2|p|²/m is 3.31 eV, as a mean over polarisations. That is summed over the 2 transitions within about 0.03 eV of the lowest.", "Some polarisation reaches 1 per μm at 3.88 eV, and at 4.06 eV all of them do, a spread of 0.18 eV.", "Up to 11 eV, the mean ε₂, smoothed by 0.1 eV, has 5 peaks, of which the lowest in energy and the most prominent are 5.3 at 4.4 eV, 3.9 at 6.6 eV, 3.0 at 7.4 eV and 3.2 at 9.2 eV.", "In a magnet one shift for all transitions is crude, and those within an ion's own shell, which colour many such crystals, are missing. Its magnetic order, with its orbitals, has less symmetry than the given structure, and so adds to any difference between polarisations. Domains, or warmth, would average that part out. If p, d or f levels of Pb form a band edge, spin–orbit coupling mixes them, which can shrink the spread between polarisations.", "The order of its spins splits polarisations that the given structure makes alike, so the spread of the onsets is unsure, and the birefringence may owe something to that order.", "The remaining notes are on the crystal's structure and ground state.", "The crystal lies 43 meV per atom above another structure of this formula, one from our own calculations in space group R-3m."]}, "run_times": {"this_property": ["HSE06 single point with band energies (16 atoms, 36 k-points, bands at 3 k-points, spin-polarised): 22 s on 16 vCPUs (Intel Xeon).", "r²SCAN+U single point with independent-particle optics (16 atoms, 256 k-points, 141 bands, k·p interpolation between the k-points, spin-polarised): 61 s on 16 vCPUs (Intel Xeon).", "r²SCAN+U single point with independent-particle optics (16 atoms, 256 k-points, 1 k-point for the optics, 39 empty bands, spin-polarised): 52 s on 16 vCPUs (Intel Xeon).", "Together these used 36 vCPU-minutes."]}}